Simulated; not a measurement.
{"step": "AlH3(N(CH3)3)* → AlH2(N(CH3)3)* + H*", "covered_by": "F*, 21 in the cell, or 15.0 a nm²", "face": "Al₃Ti(110)", "about": "Part of a network of reactions for the thermal atomic layer deposition of Al3Ti on itself. The slab was cut from the crystal at rev-vdW-DF2's lattice (a = 3.833, c = 8.610 Å), and is 8.1 Å thick, with its lowest 57% of atoms held and Al outermost. In rev-vdW-DF2 it had the lowest surface energy of 23 endings of 9 low-index faces that aren't polar, each in its smallest cell, at chemical potentials midway between those of the film's equilibria with its two neighbouring solids. In rev-vdW-DF2's tests of this slab with Cl, CO and an adatom, a finer k-mesh than the energies' moved an energy of adsorption by up to 0.03 eV (1.9%), a wider cell (where the site was the same) by 0.007 eV (0.5%), and more held layers by 0.07 eV (4.5%), where the percentages are of those energies' mean size.", "method": "Plane-wave PAW DFT in our DFT code. rev-vdW-DF2 made the structures and vibrations, from starts that learned potentials proposed, and r²SCAN+rVV10, optB88-vdW and RPBE are single points on those structures. optB88-vdW is close kin to rev-vdW-DF2, so their agreement shows little. RPBE has no dispersion, so it binds large fragments too weakly, to the slab and to each other. A star marks what is adsorbed. Energies are electronic, with no zero-point energy unless they say so. PET-MAD ran with D3 dispersion. The slab is Al66Ti18, with its lowest 48 atoms held, in a cell of 1.40 nm² by 27.5 Å, with a dipole correction. Its k-mesh is 2×2 shifted for structures and 3×3 shifted for energies, which are extrapolated from a Gaussian smearing of 0.2 eV. Each energy had a search for lower electronic states. rev-vdW-DF2's also tested for a magnet, and the other methods have spin only where it found one. In a bond or a structure the slab's atoms are marked (s) and the layer's (l), and z is from the slab's highest atom under the layer alone. Atoms count as bonded within 1.22 times the sum of their covalent radii plus 0.1 Å, and hollows of different stacking aren't told apart. Wavenumbers are with the slab held still, so by the reduced mass the stretch of a bond to one of its atoms is too low, by up to about half where that atom is much the lighter. The layer is held still too, so the stretch of a heavy atom's bond to one of its light atoms can be several times too low. The layer's copies are spectators, and whatever the equation names is added to them. Every structure has that same count, which stay whole on the slab but are arranged anew, and its energy is taken against the layer alone, as its own search arranged it, which needn't be the lowest way. What is added can squeeze the spectators into the rest of a small cell, which can cost more than on a wide face at this coverage. Only a metal atom that is added, bare or in a complex, may bond to spectators, and not if one of its ligands is their like. Any other bond to one counts as another species, and so as another step. Whether such a layer would form, or last at a process's temperature, isn't tested here. Each reactant and product is at its lowest found, in a cell of its own with the whole layer. But AlH3(N(CH3)3)* was sought by landing the free molecule, so a lower form may lie behind a barrier. A path may pass through such a form, and the values still count from the given one.", "the_layer_alone_in_rev-vdW-DF2": {"copies_by_their_bonds": {"F to 2 Al": 16, "F to 1 Al and 1 Ti": 4, "F to 2 Al and 1 Ti": 1}, "it_rebuilds_the_face": "It moves atoms of the slab by up to about 1.3 Å."}, "search": "The learned potential PET-MAD began 18 scans and 40 guesses with the bonds half made, tried tops in 64 further arrangements of the spectators, and refined the lowest. Another search began from a low pose of AlH3(N(CH3)3)* that DFT had relaxed, and DFT also tried pulling that apart. DFT tried only the lowest few paths, and a lower one may exist. Moves between sites, of the spectators too, are taken to be faster than the step.", "known_errors": ["Against 15 barriers of small molecules on Ru, Rh, Ir and NiAl, derived from measurements (three are those of functionals that match molecular beams, one of them RPBE), the mean absolute error was 0.41 eV (46% of the mean size) in rev-vdW-DF2, 0.50 (55%) in r²SCAN+rVV10, 0.35 (39%) in optB88-vdW and 0.16 (18%) in RPBE. On average rev-vdW-DF2 put the 7 from the gas 0.56 eV (77%) too low, the 5 splittings on the surface 0.29 eV (31%) too low and the 3 recombinations 0.28 eV (22%) too high. In rev-vdW-DF2, 29 differences between them of over 0.2 eV (0.87 on average) were 58% off, and 86% had the right sign. So rev-vdW-DF2 missed our pass mark (0.2 eV and 25%, with differences under 50% off and 85% right in sign). RPBE met it. Trends between faces are barely tested. No measured case had a halogen, a precursor or a large ligand, or was on Mo or a silicide.", "In all 26 whole reactions that were checked against tabulated enthalpies (of metal halides, carbonyls and RuO₄), all four methods put the way from the gaseous precursor to the film too far uphill, by a mean 1.6 to 1.9 eV a molecule (47% to 57% of the mean size). Their spread doesn't show this error, and how it's shared among the steps is unknown.", "That check is of clean faces. Among spectators only two values were checked, water's binding among O on Ru and CO's barrier to burning among O on Rh (with 0.44 of a layer, against the measured 0.5), and the mean absolute error was 0.18 eV (20% of the mean size) in rev-vdW-DF2, 0.33 (37%) in r²SCAN+rVV10, 0.18 (21%) in optB88-vdW and 0.27 (30%) in RPBE. These are too few for a pass.", "A lower arrangement may exist. A fragment that is no step's reactant has seldom had such a start.", "Of 161 random states and tops on covered faces, a search twice as long from another seed found one lower by over 0.1 eV for 29 (18%), by 1.12 eV at most, and only a higher one for 25. It found one for 1 of the 2 that had none.", "In 14 random cases with no spin in the narrower cells, VASP's r²SCAN+rVV10 gave the saddles' heights over their two ends within 0.008 eV of this program's on average (1.0% of their mean size), and 0.04 eV at worst."], "outcome": "The top is a saddle that was converged on DFT's forces, with a negative curvature along its mode. DFT relaxations from its two sides gave the structures before and after it. Those could stop at 0.05 eV/Å, so either may be a shelf and no true minimum.", "top_above_the_reactants_eV": {"covered": {"r²SCAN+rVV10": 1.0, "optB88-vdW": 1.01, "RPBE": 1.52}, "clean": {"rev-vdW-DF2": 0.06, "r²SCAN+rVV10": 0.06, "optB88-vdW": 0.11, "RPBE": 0.15}}, "top_above_the_free_molecule_eV": {"covered": {"r²SCAN+rVV10": 0.24, "optB88-vdW": -0.06, "RPBE": 1.3, "signs": "differ"}, "clean": {"rev-vdW-DF2": -1.4, "r²SCAN+rVV10": -1.62, "optB88-vdW": -1.27, "RPBE": -0.47}}, "rise_of_the_top_from_the_clean_face_eV": {"r²SCAN+rVV10": 1.85, "optB88-vdW": 1.22, "RPBE": 1.77, "signs": "agree"}, "rates": {"about": "By transition-state theory, at kT/h over the highest in free energy of the top and the two sides, with no tunnelling, diffusion or count of equivalent paths. Where two fragments meet, a constant is per site, and is to be multiplied by both coverages. The adsorbate's atoms vibrate harmonically on a rigid slab, with imaginary modes and those under 50 cm⁻¹ raised to that, which understates the entropy of what is loosely bound. They leave out the layer's own vibrations and the entropy of its arrangements. The products apart have no energy here, so no rise to them is counted.", "°C": [200, 300, 400], "forward": {"rev-vdW-DF2_zero_point_change_to_the_top_eV": -0.05, "rev-vdW-DF2_prefactor_over_the_top_at_300_°C_per_s": "3.2e+11", "log10_rate_constant_per_s": {"rev-vdW-DF2": [1.7, 3.4, 4.6], "r²SCAN+rVV10": [1.4, 3.1, 4.4], "optB88-vdW": [1.2, 3.0, 4.3], "RPBE": [-4.1, -1.4, 0.5], "range": [5.8, 4.8, 4.1], "range_without_RPBE": [0.5, 0.4, 0.3]}}, "from_the_gas": {"about": "Of an ideal gas that is trapped at every collision, and then either leaves or takes this step, on 15 sites a nm². It assumes a free way to where the path begins, which may be a ready hole in the layer, so the real chance may be orders of magnitude lower.", "collisions_per_site_and_s_at_10_Pa": [8600.0, 7800.0, 7200.0], "log10_chance_per_collision_if_the_way_in_is_free": {"rev-vdW-DF2": [-7.7, -7.2, -6.9], "r²SCAN+rVV10": [-8.6, -7.9, -7.5], "optB88-vdW": [-5.5, -5.4, -5.3], "RPBE": [-19.9, -17.3, -15.4], "range": [14.4, 11.9, 10.1], "range_without_RPBE": [3.1, 2.5, 2.2]}}}, "in_rev-vdW-DF2": {"apart": {"AlH3(N(CH3)3)*": "H to 1 Al", "H*": "H to 1 Al and 1 Ti"}, "along_the_path": {"before": {"eV_against_the_top_on_the_structures_mesh": -0.17, "parting_Al1–H15_Å": 1.8, "bonded": "H to 1 Al; Al to a spectator's F"}, "top": {"eV_against_the_top_on_the_structures_mesh": 0.0, "parting_Al1–H15_Å": 2.4, "bonded": "H to 2 Al; Al to a spectator's F"}, "after": {"eV_against_the_top_on_the_structures_mesh": -0.3, "parting_Al1–H15_Å": 4.16, "bonded": "H to 2 Al; Al to a spectator's F"}}, "at_the_top": {"bonds_to_the_slab_Å": {"H15–Al(s)": [1.85, 2.0]}, "own_bonds_Å": {"Al1–N6": 2.08, "C2–N6": 1.48, "N6–C7": 1.48, "N6–C11": 1.49, "Al1–H16": 1.59, "Al1–H17": 1.59}, "bader_charge_e": 0.1, "bader_charges_e": {"Al1": 2.3, "C2": 0.3, "N6": -1.13, "C7": 0.29, "C11": 0.28}, "work_function_eV": {"the_layer_alone": 4.83, "with_it": 3.98}, "wavenumbers_cm-1": "90i 65 78 96 102 160 218 243 254 316 322 360 395 418 446 493 603 693 697 743 788 826 984 992 1038 1055 1079 1090 1214 1231 1236 1385 1390 1425 1426 1436 1440 1451 1458 1466 1852 1876 2933 2938 2942 3015 3025 3027 3050 3061 3076", "to_the_nearest_spectators_Å": ["Al1–F(l) 1.86", "H9–F(l) 2.46", "H3–F(l) 2.61"]}}, "notes": ["AlH3(N(CH3)3)* is bound differently on the clean face (Al to 4 Al and 1 Ti; H to 1 Al (×3)), so the two faces' values are of unlike states.", "The two faces' tops are bound in unlike ways, so their difference includes a change of path."], "doubts": ["The barrier to getting through the layer from the gas has no estimate here, and may be what limits this step.", "Some of these results are doubtful; see the notes after them."], "notes_on_the_results": {"doubts": ["AlH3(N(CH3)3)*, with the layer, moves an atom of the slab by about 1.67 Å, so it doesn't simply lie on the face as that was cut.", "In rev-vdW-DF2 1 of 7 starts of AlH3(N(CH3)3)* didn't stay as they were. The lowest of those became AlH2(N(CH3)3)* + H*, 1.18 eV above the given state, which may be short-lived.", "On PET-MAD 13 of 112 starts of AlH3(N(CH3)3)* broke up, so it may split where it reaches the slab, as most of those starts put it in a ready hole in the layer. Its state is only the lowest that stayed whole.", "H*, with the layer, moves an atom of the slab by about 1.3 Å, so it doesn't simply lie on the face as that was cut.", "The top, with the layer, moves an atom of the slab by about 1.82 Å, so it doesn't simply lie on the face as that was cut."]}, "run_times": ["a search for a fragment's layers with the learned potential PET-MAD (114 atoms): 4,804 s on 16 vCPUs (AMD EPYC).", "anneals by molecular dynamics, and relaxations with a learned potential, and not DFT (105 atoms): 137 s on one shared H100.", "relaxations with a learned potential, and not DFT (105 atoms): 3 s on one shared H100.", "rev-vdW-DF2 relaxation of a slab in our DFT code, 5 runs (105 atoms): 86 to 110 s each on 16 vCPUs (AMD EPYC, Intel Xeon).", "rev-vdW-DF2 single point on a slab in our DFT code, with a search for lower electronic states, 4 runs (105 to 122 atoms): 20 to 519 s each on 16 vCPUs (AMD EPYC, Intel Xeon).", "a search for a fragment's poses with the learned potential PET-MAD (101 atoms): 839 s on 16 vCPUs (AMD EPYC).", "a search for a step's saddles with the learned potential PET-MAD, 3 runs (101 to 122 atoms): 947 to 3,437 s each on 16 vCPUs (AMD EPYC, Intel Xeon).", "a search for a fragment's poses among spectators with the learned potential PET-MAD (122 atoms): 2,592 s on 16 vCPUs (AMD EPYC).", "rev-vdW-DF2 search for a saddle and its ends in our DFT code, with the learned potential PET-MAD choosing the steps, 3 runs (122 atoms): 910 to 6,711 s each on 16 vCPUs (AMD EPYC, Intel Xeon).", "r²SCAN+rVV10 single point on a slab in our DFT code, with a search for lower electronic states, 2 runs (105 to 122 atoms): 124 to 394 s each on 16 vCPUs (AMD EPYC, Intel Xeon).", "optB88-vdW single point on a slab in our DFT code, with a search for lower electronic states, 2 runs (105 to 122 atoms): 43 to 93 s each on 16 vCPUs (AMD EPYC, Intel Xeon).", "RPBE single point on a slab in our DFT code, with a search for lower electronic states, 2 runs (105 to 122 atoms): 46 to 67 s each on 16 vCPUs (AMD EPYC, Intel Xeon).", "rev-vdW-DF2 force constants of an adsorbate by finite differences in our DFT code, 3 runs (122 atoms): 449 to 654 s each on 16 vCPUs (AMD EPYC)."]}